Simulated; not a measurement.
{"formula": "K2Pb(OH)6", "space_group": "R-3", "property": "point defect", "of": {"defect": "O vacancy"}, "method": {"name": "HSE06 supercell at one k-point, with the atoms held where r²SCAN left them after a search in PBEsol, and corrected for its size", "program": "VASP 6.6.1, with our DFT code for the band gap and the permittivities, and pydefect 0.10.1 for the correction", "known_error": "Seven anion vacancies' levels were 0.5 eV from measured ones on average."}, "notes": ["Charges from +2 to 0 were calculated, in a supercell of 105 atoms whose images lie 11.0 Å apart. There, at one mean-value k-point, away from Γ, VASP relaxed five defect structures with PBEsol, and then, with r²SCAN, the best at each charge that the defect held. A relaxation stops, often at its first step in the second functional, once it is predicted to gain under 4 meV more in the first or 8 meV in the second, and that gain is counted. One that runs out of steps may have up to 50 meV left. The size correction (after Kumagai and Oba) uses a static permittivity of 7.0 to 7.9 by axis.", "VASP then ran HSE06 on three of the defect's structures and on the perfect cell, with the atoms held. Those are the states that were stable in r²SCAN or might become so, and the hybrid hasn't tested any other charge. The valence-band top is the perfect cell's highest level, moved by r²SCAN's step from its k-point to the true top, and the gap of 3.8 eV is HSE06's by our DFT code. These values leave out spin–orbit coupling, which hardly changes the ground state's gap.", "Only the nearest neighbours are listed, so longer bonds may be left out.", "In such a compound of Pb, HSE06's gap may be too wide as well as too narrow, and the levels' depths err with it.", "The remaining notes are on the crystal's structure and ground state.", "The gap in r²SCAN is typically 20 to 30% too narrow, by our tests."], "caution": "Some of these results are doubtful; see the notes after them.", "structure": {"cell": {"a": 6.641, "c": 12.839}, "sites": [["K", "6c", 0, 0, 0.2875], ["Pb", "3a", 0, 0, 0], ["O", "18f", 0.0293, 0.4472, 0.762], ["H", "18f", 0.0018, 0.449, 0.1953]], "relaxed_in": "r²SCAN", "starting_structure": "a calculated one from the Materials Project"}, "values": {"host_band_gap_eV": 3.79, "stable_charges": [2, 1, 0], "further_charges_may_be_stable": true, "transition_levels": [{"charges": "+2/+1", "above_valence_band_eV": 2.34, "below_conduction_band_eV": 1.45}, {"charges": "+1/0", "above_valence_band_eV": 3.42, "below_conduction_band_eV": 0.38}]}, "ground_state": {"method": "r²SCAN", "program": "our DFT code", "energy_above_hull_meV_per_atom": 0, "magnetic_order": "none"}, "notes_on_the_results": {"notes": ["As the Fermi level rises through the gap, the defect's charge goes from +2 to +1, then 0. (+2/+1) lies 2.34 eV above the valence-band top and 1.45 eV below the conduction-band bottom. (+1/0) lies 3.42 eV above the valence-band top and 0.38 eV below the conduction-band bottom. No negative state was found to be stable in the gap.", "Counting from the valence-band top, the study from r²SCAN's energies, in the same gap, has (+2/+1) at 2.13 eV; (+1/0) at 3.37 eV.", "At a charge of +2, one H atom nearby moves 1.2 Å away from the site, and then has 1 O at 0.98 Å. At a charge of +1, with one unpaired electron and 91% of the atoms' spin on one Pb and four O, one H atom nearby moves 1.3 Å away from the site, and then has 1 O at 1.00 Å. At a charge of 0, one H atom nearby moves 1.2 Å, into the empty site, and then has 1 Pb at 1.84 Å and 1 H at 2.14 Å.", "At a charge of +1, HSE06 leaves a force of 0.7 eV/Å, net of any in the perfect cell, on an atom, so that state might gain up to some tenths of an eV by relaxing.", "No run was made at a negative charge, since the search stops where PBEsol shows no level of the defect's own for more electrons, so such a state isn't ruled out."]}, "run_times": {"this_property": ["Our DFT code, r²SCAN single point (15 atoms, 4×4×4 k-mesh): 5 s on 4 vCPUs (Intel Xeon).", "Our DFT code, HSE06 single point (15 atoms, 4×4×4 k-mesh): 23 s on 16 vCPUs (Intel Xeon).", "Our DFT code, r²SCAN single point with band energies (15 atoms, 5×5×5 k-mesh, bands at 4 k-points): 9 s on 4 vCPUs (Intel Xeon).", "Our DFT code, r²SCAN DFPT Γ-point phonons, permittivity and Born charges with their ground state (15 atoms, 80 k-points, further k-points of its own for the field's response): 22 s on 16 vCPUs (AMD EPYC).", "pydefect, finite-size charge corrections, 10 runs: 2 to 4 s each on 4 vCPUs (AMD EPYC), summing to 26 s.", "Its runs, timed or not, include those on the perfect crystal, and the semilocal search for the defect's structures."]}}